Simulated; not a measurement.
{"property": "core-level binding energies and their shifts (XPS)", "surface": "hydroxylated bixbyite In₂O₃(111), with 3.4 bridging OH per nm²", "species": "Hhfac (hexafluoroacetylacetone (enol)), after a reaction on the surface. It is split into C5HF6O2 (bonded to the surface's In) and H (bonded to the surface's O). Within the adsorbate 1 O–H bond opened. Within the slab 1 In–O bond opened.", "structure_from": "r²SCAN+rVV10 in our DFT code relaxed it, after a search with a learned potential. That search was for the whole adsorbate and met this product on the way, so other products may lie lower, and the barrier to it wasn't calculated. In that functional it lies at -2.07 eV from the clean slab and the free adsorbate.", "series": ["Core levels of the products of the adsorption of Hhfac on hydroxylated crystalline oxides, changing the oxide", "Core levels of the products of the adsorption of Hhfac on bixbyite In₂O₃(111), changing how the surface is ended"], "slab": "The slab was cut from the bulk crystal, with 3 trilayers, of which the lowest is held. Water was split on it, at places that were sought with the learned potential PET-MAD and ranked in r²SCAN+rVV10. Its back has the same ending, which is held too. Here its cell has 14 H, 80 O, 48 In, 5 C and 6 F in all, on 1.78 nm², which makes 0.56 of the added species per nm².", "definition": "A binding energy is the energy that takes one electron out of that atom's core shell, with the other electrons relaxed and the nuclei held, as in the main line of an X-ray photoelectron spectrum (XPS). It counts from the clean face's vacuum level, with the substrate's own lines held where they are on the clean face, as spectra are aligned in practice. A measured spectrum counts from the sample's Fermi level, and so lies several eV lower, so it's the distances between the lines here, the substrate's included, that compare with one. A shift is this line less the other, so that a positive one is a higher binding energy. Its initial-state part is the change in the depth of the shell's Kohn–Sham level without a hole, and its final-state part is the rest, which is negative where the hole is better screened. Satellites, multiplets and vibrations are left out.", "method": "Plane-wave PAW DFT in VASP 6.6.1, in r²SCAN, HSE06 and PBEsol, all on that one structure, with a cutoff of 450 eV, real-space projectors, Gaussian smearing of 0.05 eV, the Γ point, and the Coulomb kernel cut off across the vacuum. The PAW files are H, O, In_d, C and F. Each energy is the difference of two self-consistent total energies, with and without the hole (ΔSCF). The hole is spherical and has no spin, and the rest of the core is frozen. The runs have no spin. The electron leaves the slab. Our own classical correction turns the thin slab, with a hole in every cell, into a thick solid with one hole. It treats the hole as a charge in a layered dielectric (after Komsa and Pasquarello, Phys. Rev. Lett. 110, 095505, 2013), whose permittivity is the slab's own answer to a field in r²SCAN. With a hole the bands' fillings are held, with few or no empty bands, so VASP's warnings of too few bands and of their order are expected. The energy is minimised until a step gains under 3 meV, or for at most 16 steps (twice, if those still gain over 30), in PBEsol from the ground state's orbitals, and then in each other functional from the last one's. That aims at the state which grows out of the ground state, though where the hole pulls an empty level down, electrons can drift into it. Charges are Bader's, from critic2, and count the hole's own. They're only a rough guide to a shift, since a hole makes its atom's basin swell, and the border between two atoms of one element moves easily. So a species' gain of Bader electrons overstates what the hole draws from the slab, most of all where its atom is bonded to the surface. A bond here is a distance within about 0.4 Å of the sum of two covalent radii.", "scale": "The calculation gives only differences, so each functional is made to match one measured line of each element, which no shift depends on: O 1s at 539.9 eV in H2O gas (as given by Ozaki et al., 2016); F 1s at 694.31 eV in HF gas (as given by Beach, 1985); C 1s at 290.84 eV in CH4 gas (as given by Wang and Chong, 2025); In 3d5/2 at 443.9 eV from the Fermi level in indium (as given by the X-Ray Data Booklet), with HSE06 made to match r²SCAN on InMe3 gas instead. ", "known_errors": "Our lab check was on OH, water and small molecules on oxides, half of them on TiO₂. r²SCAN missed 14 measured shifts between two lines of one element in one sample by 0.30 eV on average, or 11% of their mean size (HSE06 by 0.31 eV and PBEsol by 0.29 eV), and by 1.1 at most, and had the right sign in 14 of the 14 of 0.2 eV or more. It missed 4 distances between lines of unlike elements by 0.34 eV on average, or 0.16% (HSE06 by 0.26 eV and PBEsol by 0.53 eV), and by 0.5 at most. That met our own marks. It had no case like this one, with such a species on this sort of substrate, so these values' errors may be larger. The scale of In is set in a metallic crystal, and carries over to other materials less well. On such scales r²SCAN's binding energies of gases were off from measurements by -0.1 to +0.1 eV for Sn, -1.2 to -0.3 eV for Ti, -1.1 to -0.3 eV for Cr, +0.3 to +0.4 eV for Fe and +0.2 to +0.9 eV for Co (at most 0.3%), and no other element was tested. A distance between such a line and another element's has that error too, and shifts between like compounds should be surer. On the molecules by which we chose the PAW files, r²SCAN's shifts differed on average from those of all-electron PySCF, whose whole core relaxes, by 0.03 eV for O (2%; 8 molecules; 0.05 eV in the final-state part alone), 0.03 eV for F (3%; 8 molecules; 0.01 eV in the final-state part alone), 0.05 eV for C (1%; 10 molecules; 0.03 eV in the final-state part alone) and 0.04 eV for In (2%; 3 molecules; 0.08 eV in the final-state part alone). In tests on a few insulators and semiconductors, a line moved by 0.03 eV on average and 0.16 at most with the holes twice as far apart, at the same coverage (21 holes, in PBEsol); by 0.03 eV on average and 0.10 at most with a thicker slab (9 holes, in PBEsol); by 0.01 eV on average and 0.08 at most with a finer k-mesh (15 holes, in PBEsol); by 0.03 eV on average and 0.13 at most with a cutoff of 600 eV and exact projectors (9 holes, in r²SCAN). Between our thin slabs of one compound, the distance of the substrate's own lines from each other varies by up to about 0.4 eV (0.7 in SrTiO₃). No shift of a surface species from a free molecule was checked against measurements, and such a one also has the error of the face's vacuum level. The lines are for this coverage, and include the field of the species in the other cells. In three PBEsol tests outside metals, a quarter of the coverage moved a line by 0.14 to 0.37 eV, or 14 to 27% of the species' change to the vacuum level. A line also depends on its structure: bonds 0.02 Å shorter moved one molecule's Hf 4f by 0.22 eV.", "substrate": {"about": "Its own lines are of a hole on one atom near the clean slab's middle, which is only 4 Å under its outermost atoms, moved by their initial-state shifts to the mean of that element's atoms there.", "binding_energy_eV": {"In 3d5/2": {"r²SCAN": 448.24, "HSE06": 448.26, "PBEsol": 448.19}, "O 1s": {"r²SCAN": 533.87, "HSE06": 533.83, "PBEsol": 534.06}}, "standard_deviation_of_those_atoms'_levels_in_r²SCAN_eV": {"In": 0.26, "O": 0.22}, "electronic_permittivity_in_the_slab's_middle_in_r²SCAN": 4.3, "change_of_the_vacuum_level_from_the_clean_face's_in_r²SCAN_eV": 0.29}, "lines": [{"line": "O 1s", "atom": "O1", "which_is": "O in C5HF6O2, bonded to C, and to In of the surface", "atoms_like_it_with_itself": 2, "bond_lengths_ang": {"C": [1.25], "surface In": [2.32]}, "hydrogen_bonds": ["accepted from O, 2.09 Å from the H"], "height_over_the_clean_face's_outermost_heavy_atom_ang": 0.8, "binding_energy_eV": {"r²SCAN": 536.41, "HSE06": 536.41, "PBEsol": 536.36}, "shifts": [{"from": "the substrate's own line", "eV": {"r²SCAN": 2.54, "HSE06": 2.59, "PBEsol": 2.3}, "initial-state_part_in_r²SCAN_eV": 1.56, "final-state_part_in_r²SCAN_eV": 0.98}, {"from": "free Hhfac's O bonded to C", "eV": {"r²SCAN": -2.49, "HSE06": -2.5, "PBEsol": -2.58}, "initial-state_part_in_r²SCAN_eV": -1.11, "final-state_part_in_r²SCAN_eV": -1.38}], "in_r²SCAN": {"bader_charge_without_and_with_the_hole_e": [-1.22, -0.74], "species'_gain_of_bader_electrons_with_the_hole": 0.26, "range_of_the_like_atoms'_initial-state_shifts_from_this_one_eV": [0.0, 0.2], "correction_for_the_hole's_images_already_included_eV": 1.96}}, {"line": "F 1s", "atom": "F2", "which_is": "F in C5HF6O2, bonded to C", "atoms_like_it_with_itself": 6, "bond_lengths_ang": {"C": [1.35]}, "height_over_the_clean_face's_outermost_heavy_atom_ang": 1.9, "binding_energy_eV": {"r²SCAN": 692.55, "HSE06": 692.61, "PBEsol": 692.44}, "shifts": [{"from": "free Hhfac's F bonded to C (the mean of 6 such atoms, at 694.49 eV in r²SCAN, which lie from 694.41 to 694.63)", "eV": {"r²SCAN": -1.94, "HSE06": -1.93, "PBEsol": -2.01}, "initial-state_part_in_r²SCAN_eV": -0.79, "final-state_part_in_r²SCAN_eV": -1.15}], "in_r²SCAN": {"bader_charge_without_and_with_the_hole_e": [-0.68, 0.06], "species'_gain_of_bader_electrons_with_the_hole": 0.11, "range_of_the_like_atoms'_initial-state_shifts_from_this_one_eV": [-0.12, 0.42], "correction_for_the_hole's_images_already_included_eV": 2.1}}, {"line": "C 1s", "atom": "C3", "which_is": "C in C5HF6O2, bonded to O and 2 C", "atoms_like_it_with_itself": 2, "bond_lengths_ang": {"O": [1.26], "C": [1.39, 1.54]}, "height_over_the_clean_face's_outermost_heavy_atom_ang": 1.3, "doubt": "Its energy was slow to settle, probably as electrons drifted into a level that the hole pulls down. So every functional's value may include some or all of that transfer, and a measured line may be split, or lie higher. ", "binding_energy_eV": {"r²SCAN": 291.79, "HSE06": 292.17, "PBEsol": 291.65}, "shifts": [{"from": "free Hhfac's C bonded to O and 2 C (the mean of 2 such atoms, at 294.40 eV in r²SCAN, which lie from 294.33 to 294.47)", "eV": {"r²SCAN": -2.61, "HSE06": -2.44, "PBEsol": -2.66}, "initial-state_part_in_r²SCAN_eV": -0.85, "final-state_part_in_r²SCAN_eV": -1.76}], "in_r²SCAN": {"bader_charge_without_and_with_the_hole_e": [0.81, -0.3], "species'_gain_of_bader_electrons_with_the_hole": 0.42, "correction_for_the_hole's_images_already_included_eV": 1.89}}, {"line": "C 1s", "atom": "C4", "which_is": "C in C5HF6O2, bonded to 3 F and C", "atoms_like_it_with_itself": 1, "bond_lengths_ang": {"F": [1.32, 1.35, 1.35], "C": [1.55]}, "height_over_the_clean_face's_outermost_heavy_atom_ang": 2.1, "doubt": "Its energy was slow to settle, probably as electrons drifted into a level that the hole pulls down. So every functional's value may include some or all of that transfer, and a measured line may be split, or lie higher. ", "binding_energy_eV": {"r²SCAN": 296.75, "HSE06": 297.06, "PBEsol": 296.47}, "shifts": [{"from": "free Hhfac's C bonded to 3 F and C (the mean of 2 such atoms, at 298.93 eV in r²SCAN, which lie from 298.76 to 299.11)", "eV": {"r²SCAN": -2.18, "HSE06": -2.14, "PBEsol": -2.25}, "initial-state_part_in_r²SCAN_eV": -0.99, "final-state_part_in_r²SCAN_eV": -1.19}], "in_r²SCAN": {"bader_charge_without_and_with_the_hole_e": [1.85, 0.91], "species'_gain_of_bader_electrons_with_the_hole": 0.16, "correction_for_the_hole's_images_already_included_eV": 2.1}}, {"line": "C 1s", "atom": "C5", "which_is": "C in C5HF6O2, bonded to 3 F and C", "atoms_like_it_with_itself": 1, "bond_lengths_ang": {"F": [1.33, 1.34, 1.37], "C": [1.54]}, "height_over_the_clean_face's_outermost_heavy_atom_ang": 1.6, "doubt": "Its energy was slow to settle, probably as electrons drifted into a level that the hole pulls down. So every functional's value may include some or all of that transfer, and a measured line may be split, or lie higher. ", "binding_energy_eV": {"r²SCAN": 297.03, "HSE06": 297.35, "PBEsol": 296.73}, "shifts": [{"from": "free Hhfac's C bonded to 3 F and C (the mean of 2 such atoms, at 298.93 eV in r²SCAN, which lie from 298.76 to 299.11)", "eV": {"r²SCAN": -1.91, "HSE06": -1.85, "PBEsol": -1.99}, "initial-state_part_in_r²SCAN_eV": -0.6, "final-state_part_in_r²SCAN_eV": -1.31}], "in_r²SCAN": {"bader_charge_without_and_with_the_hole_e": [1.82, 0.88], "species'_gain_of_bader_electrons_with_the_hole": 0.18, "correction_for_the_hole's_images_already_included_eV": 2.04}}, {"line": "C 1s", "atom": "C6", "which_is": "C in C5HF6O2, bonded to H and 2 C", "atoms_like_it_with_itself": 1, "bond_lengths_ang": {"H": [1.08], "C": [1.39, 1.4]}, "height_over_the_clean_face's_outermost_heavy_atom_ang": 1.7, "binding_energy_eV": {"r²SCAN": 289.38, "HSE06": 289.44, "PBEsol": 289.33}, "shifts": [{"from": "free Hhfac's C bonded to H and 2 C", "eV": {"r²SCAN": -2.41, "HSE06": -2.39, "PBEsol": -2.48}, "initial-state_part_in_r²SCAN_eV": -1.02, "final-state_part_in_r²SCAN_eV": -1.39}], "in_r²SCAN": {"bader_charge_without_and_with_the_hole_e": [0.11, -1.25], "species'_gain_of_bader_electrons_with_the_hole": 0.22, "correction_for_the_hole's_images_already_included_eV": 2.01}}, {"line": "In 3d5/2", "atom": "In7", "which_is": "surface In bonded to 5 O, and to O of the species", "atoms_like_it_with_itself": 2, "bond_lengths_ang": {"O": [2.12, 2.14, 2.17, 2.18, 2.3], "species O": [2.32]}, "height_over_the_clean_face's_outermost_heavy_atom_ang": -1.4, "binding_energy_eV": {"r²SCAN": 448.55, "HSE06": 448.57, "PBEsol": 448.48}, "shifts": [{"from": "the substrate's own line", "eV": {"r²SCAN": 0.31, "HSE06": 0.31, "PBEsol": 0.29}, "initial-state_part_in_r²SCAN_eV": 0.25, "final-state_part_in_r²SCAN_eV": 0.06}], "in_r²SCAN": {"bader_charge_without_and_with_the_hole_e": [1.95, 2.38], "range_of_the_like_atoms'_initial-state_shifts_from_this_one_eV": [0.0, 0.07], "correction_for_the_hole's_images_already_included_eV": 1.74}}, {"line": "O 1s", "atom": "O8", "which_is": "surface O bonded to 2 H and In", "atoms_like_it_with_itself": 1, "bond_lengths_ang": {"H": [0.97, 0.99], "In": [2.29]}, "hydrogen_bonds": ["donated to O, 2.09 Å from the H", "donated to O, 1.75 Å from the H"], "height_over_the_clean_face's_outermost_heavy_atom_ang": 0.7, "binding_energy_eV": {"r²SCAN": 538.15, "HSE06": 538.16, "PBEsol": 537.99}, "shifts": [{"from": "the substrate's own line", "eV": {"r²SCAN": 4.28, "HSE06": 4.33, "PBEsol": 3.93}, "initial-state_part_in_r²SCAN_eV": 2.12, "final-state_part_in_r²SCAN_eV": 2.16}], "in_r²SCAN": {"bader_charge_without_and_with_the_hole_e": [-1.32, -0.87], "correction_for_the_hole's_images_already_included_eV": 1.93}}], "agreement_of_the_functionals": {"shifts_whose_sign_they_agree_on": 9, "shifts_whose_sign_they_disagree_on": 0, "their_mean_span": "0.16 eV, or 7% of the shifts' mean size"}, "clean_face's_top_atoms'_binding_energies_in_r²SCAN_eV": ["O bonded to H and 2 In, 0.0 Å deep: 535.39", "In bonded to 6 O, 1.2 Å deep: 448.66", "O bonded to H and 3 In, 0.3 Å deep: 536.43", "O bonded to 3 In, 0.8 Å deep: 533.67", "In bonded to 5 O, 1.3 Å deep: 448.44", "O bonded to 4 In, 2.2 Å deep: 533.57", "O bonded to 4 In, 1.9 Å deep: 534.00", "In bonded to 5 O, 1.7 Å deep: 448.78"], "structure": {"about": "In Å, with z along the outward normal. The atoms with lines are numbered, and the rest of the species and the slab's nearest atoms follow.", "cell_ang": [[14.324, 0.0, 0.0], [-7.162, 12.405, 0.0], [0.0, 0.0, 24.0]], "atoms": ["O1 0.00 0.00 0.00", "F2 -3.18 -0.73 1.05", "C3 0.39 -2.86 0.44", "C4 -2.04 -0.03 1.24", "C5 0.33 -4.36 0.83", "C6 -0.69 -2.10 0.88", "In7 -0.36 0.39 -2.26", "O8 2.71 -0.12 -0.08", "O 1.38 -2.51 -0.24", "C -0.81 -0.72 0.61", "F -2.22 1.20 0.79", "F -1.86 0.04 2.58", "F -0.50 -5.03 -0.02", "F 1.53 -4.92 0.76", "F -0.15 -4.55 2.06", "H -1.45 -2.57 1.47", "H 2.02 0.49 0.22", "H 2.21 -0.97 -0.13", "O -2.21 -0.50 -1.75", "O 1.59 1.04 -2.86", "O -0.63 0.39 -4.40", "O -0.48 2.49 -1.68", "In 3.49 0.52 -2.14", "O 0.01 -1.82 -2.73", "In 1.77 -3.00 -2.50", "H 1.94 -7.29 0.11", "H 5.19 -0.70 -0.21", "In -0.66 -6.04 -2.55", "H -5.66 -0.55 -0.19", "O 5.25 -0.66 -1.17", "O 1.87 -7.33 -0.84", "O -3.82 2.15 -1.52", "O 3.51 -3.97 -1.82", "O 3.42 2.59 -1.54", "O 1.17 -5.10 -2.71", "O -2.32 -7.03 -1.74", "O 3.28 -1.42 -2.99", "O -2.19 -4.48 -2.74", "In -2.12 -2.42 -2.57", "In 1.28 1.49 -4.97"]}, "run_times": ["the ground state of a slab in VASP, in PBEsol and then r²SCAN and then HSE06, with its answer to a field (153 atoms): 4,240 s on 16 vCPUs (Intel Xeon).", "a core hole of a slab in VASP, in PBEsol and then r²SCAN and then HSE06, 8 runs (153 atoms): 2,728 to 4,533 s each on 16 vCPUs (AMD EPYC, Intel Xeon)."]}